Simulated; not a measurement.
{"formula": "HfO2", "space_group": "P2_1/c", "property": "electronic permittivity and Born charges", "method": {"name": "HSE06 perturbation theory, with the ions held, on the structure from r²SCAN", "program": "dft", "known_error": "In our tests of HSE06 on 19 crystals without moments, the electronic permittivity was typically 2% from the measured one, and at worst 35% too low."}, "notes": ["The indices and the reflectance, at normal incidence, hold well below the gap and above the vibrations, and the polarisability is by Clausius and Mossotti's relation. A single permittivity is a mean over directions, and the single index and the reflectance follow from the mean electronic permittivity. The principal indices are listed lowest first, and the birefringence is their spread.", "Tensors have x along a and y in the plane of a and b, and a Born tensor is that of the atom at its site's listed position, with a row for each direction of the field. An element's sites are numbered in the structure's order.", "The structure's stability wasn't tested in HSE06.", "The values leave out spin–orbit coupling.", "The remaining notes are on the crystal's structure and ground state.", "The gap in r²SCAN is typically 20 to 30% too narrow, by our tests."], "structure": {"cell": {"a": 5.114, "b": 5.181, "c": 5.296, "beta": 99.49}, "sites": [["Hf", "4e", 0.2238, 0.0419, 0.2919], ["O", "4e", 0.0521, 0.7424, 0.5214], ["O", "4e", 0.4302, 0.1665, 0.6558]], "relaxed_in": "r²SCAN", "starting_structure": "a measured one from the Crystallography Open Database"}, "values": {"electronic_permittivity": 4.27, "refractive_index": 2.07, "principal_refractive_indices": [2.019, 2.083, 2.094], "birefringence": 0.075, "reflectance_below_the_gap": 0.121, "electronic_polarisability_Å3_per_formula_unit": 4.31, "electronic_permittivity_tensor": [[4.34, 0, 0.11], [0, 4.34, 0], [0.11, 0, 4.12]], "born_charges_e": [{"site": "Hf", "mean": 5.12, "tensor": [[5.28, 0.33, 0.2], [0.14, 5.27, -0.16], [0.21, -0.32, 4.81]]}, {"site": "O1", "mean": -2.54, "tensor": [[-2.37, 0.13, 0.01], [0.17, -2.71, 0.34], [-0.04, 0.4, -2.55]]}, {"site": "O2", "mean": -2.58, "tensor": [[-2.92, 1.03, -0.21], [1.21, -2.57, -0.63], [-0.17, -0.64, -2.26]]}]}, "measured": ["Measured on HfO2 (phase not stated): electronic permittivity 4 (refractive index squared).", "Measured on HfO2 (monoclinic, P21/c): refractive index 1.88 (film, at 630 nm, sputtered 120 min, 410 nm thick, spectrophotometry).", "Measured on HfO2 (monoclinic, P21/c): refractive index 2.01 (film, at 550 nm, spectroscopic ellipsometry).", "Measured on HfO2 (monoclinic, P21/c): refractive index 2.03 (film, at 550 nm, spectroscopic ellipsometry)."], "ground_state": {"method": "r²SCAN", "program": "dft", "energy_above_hull_meV_per_atom": 0, "magnetic_order": "none"}, "run_times": {"this_property": ["HSE06 single point (12 atoms, 3×3×3 k-mesh): 14 s on 16 vCPUs (AMD EPYC).", "HSE06 DFPT permittivity and Born charges with their ground state (12 atoms, 3×3×3 k-mesh, 6×6×6 k-mesh for the field's response in a reduced basis, 3×3×3 k-mesh for the exact exchange in that response): 14 min on 16 vCPUs (AMD EPYC).", "Together these used 3.7 vCPU-hours."]}}